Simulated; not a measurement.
{"series": "Core levels after adsorption of iPrOH on the bare (100) faces of group IV", "what_changes": "the crystal", "about": "These values are gathered from the members' own records, and the series may have further members that aren't given here. A pair of members is compared in the methods that have both. The methods disagree on it if two put it in opposite orders, each by more than any stated margin, and it's otherwise too close to tell if one is within that margin. Signs are counted likewise. A percentage is null where the mean size is within the margin. Agreement between methods doesn't show that they're right.", "quantities": [{"quantity": "O 1s binding energy from the clean face's vacuum level, in eV", "methods_and_checks": ["Plane-wave PAW DFT in VASP 6.6.1, as the difference of total energies with and without a core hole, corrected on a surface for the hole's periodic images. Each functional takes the same structure, which r²SCAN+rVV10 in our DFT code relaxed, mostly from a learned potential's proposal. Each element's binding energies are tied to one measured line, so the functionals' agreement on their size shows little, and it's their changes between members that test them. The runs have a frozen core, and on our test molecules r²SCAN's 2p shifts of Al, Si, P and S were on average 6 to 7% larger than all-electron PySCF's, by up to 0.6 eV, and some metals' were off by as large a share or more. A small shift whose initial- and final-state parts nearly cancel can be off by a larger one. A member with unlike atoms of an element gives the sort that its note names. Unless the quantity names an element, that atom can be of another element from one member to the next, as the one that binds comes first. Outside metals each face has its own zero, its vacuum level, so a change of binding energy between faces includes that of their potentials, and spectra wouldn't show it as it stands. Members can differ in their site and coverage, and their own records have the known errors."], "members": [{"member": "bare Si(100), with buckled dimers (p(2×2))", "note": "1s of O in iPrOH, bonded to H and C, and to Si of the surface", "r²SCAN": 539.74, "HSE06": 539.72, "PBEsol": 539.64}, {"member": "bare Si₀.₅Ge₀.₅(100), with buckled dimers (p(2×2))", "note": "1s of O in iPrOH, bonded to H and C, and to Si of the surface", "r²SCAN": 539.33, "HSE06": 539.29, "PBEsol": 539.22}, {"member": "bare Ge(100), with buckled dimers (p(2×2))", "note": "1s of O in iPrOH, bonded to H and C, and to Ge of the surface", "r²SCAN": 538.4, "HSE06": 538.37, "PBEsol": 538.33}], "agreement": {"all methods": {"on_each_member's_sign": {"agree": 3, "disagree": 0}, "on_each_pair's_order": {"agree": 3, "disagree": 0}}, "HSE06 against r²SCAN": {"on_each_member's_sign": {"agree": 3, "disagree": 0}, "on_each_pair's_order": {"agree": 3, "disagree": 0}, "mean_difference": -0.03, "mean_absolute_difference_as_percent_of_the_mean_size": 0.0, "mean_absolute_difference_in_changes_between_members_as_percent_of_their_mean_size": 1.5}, "PBEsol against r²SCAN": {"on_each_member's_sign": {"agree": 3, "disagree": 0}, "on_each_pair's_order": {"agree": 3, "disagree": 0}, "mean_difference": -0.0933, "mean_absolute_difference_as_percent_of_the_mean_size": 0.0, "mean_absolute_difference_in_changes_between_members_as_percent_of_their_mean_size": 3.0}}}, {"quantity": "shift from free iPrOH's O bonded to H and C, in eV", "methods_and_checks": ["Plane-wave PAW DFT in VASP 6.6.1, as the difference of total energies with and without a core hole, corrected on a surface for the hole's periodic images. Each functional takes the same structure, which r²SCAN+rVV10 in our DFT code relaxed, mostly from a learned potential's proposal. Each element's binding energies are tied to one measured line, so the functionals' agreement on their size shows little, and it's their changes between members that test them. The runs have a frozen core, and on our test molecules r²SCAN's 2p shifts of Al, Si, P and S were on average 6 to 7% larger than all-electron PySCF's, by up to 0.6 eV, and some metals' were off by as large a share or more. A small shift whose initial- and final-state parts nearly cancel can be off by a larger one. A member with unlike atoms of an element gives the sort that its note names. Unless the quantity names an element, that atom can be of another element from one member to the next, as the one that binds comes first. Outside metals each face has its own zero, its vacuum level, so a change of binding energy between faces includes that of their potentials, and spectra wouldn't show it as it stands. Members can differ in their site and coverage, and their own records have the known errors."], "members": [{"member": "bare Si(100), with buckled dimers (p(2×2))", "note": "1s of O in iPrOH, bonded to H and C, and to Si of the surface; counted from free iPrOH's O bonded to H and C", "r²SCAN": 1.24, "HSE06": 1.23, "PBEsol": 1.08}, {"member": "bare Si₀.₅Ge₀.₅(100), with buckled dimers (p(2×2))", "note": "1s of O in iPrOH, bonded to H and C, and to Si of the surface; counted from free iPrOH's O bonded to H and C", "r²SCAN": 0.84, "HSE06": 0.8, "PBEsol": 0.65}, {"member": "bare Ge(100), with buckled dimers (p(2×2))", "note": "1s of O in iPrOH, bonded to H and C, and to Ge of the surface; counted from free iPrOH's O bonded to H and C", "HSE06": -0.12, "PBEsol": -0.23}]}, {"quantity": "C 1s binding energy from the clean face's vacuum level, in eV", "methods_and_checks": ["Plane-wave PAW DFT in VASP 6.6.1, as the difference of total energies with and without a core hole, corrected on a surface for the hole's periodic images. Each functional takes the same structure, which r²SCAN+rVV10 in our DFT code relaxed, mostly from a learned potential's proposal. Each element's binding energies are tied to one measured line, so the functionals' agreement on their size shows little, and it's their changes between members that test them. The runs have a frozen core, and on our test molecules r²SCAN's 2p shifts of Al, Si, P and S were on average 6 to 7% larger than all-electron PySCF's, by up to 0.6 eV, and some metals' were off by as large a share or more. A small shift whose initial- and final-state parts nearly cancel can be off by a larger one. A member with unlike atoms of an element gives the sort that its note names. Unless the quantity names an element, that atom can be of another element from one member to the next, as the one that binds comes first. Outside metals each face has its own zero, its vacuum level, so a change of binding energy between faces includes that of their potentials, and spectra wouldn't show it as it stands. Members can differ in their site and coverage, and their own records have the known errors."], "members": [{"member": "bare Si(100), with buckled dimers (p(2×2))", "note": "1s of C in iPrOH, bonded to H, O and 2 C; its own record has a doubt. Its energy was slow to settle, probably as electrons drifted into a level that the hole pulls down, so every functional's value may include some or all of that transfer.", "HSE06": 292.52, "PBEsol": 292.29}, {"member": "bare Si₀.₅Ge₀.₅(100), with buckled dimers (p(2×2))", "note": "1s of C in iPrOH, bonded to H, 2 C and O; its own record has a doubt. Its energy was slow to settle, probably as electrons drifted into a level that the hole pulls down, so every functional's value may include some or all of that transfer.", "HSE06": 292.25, "PBEsol": 292.02}, {"member": "bare Ge(100), with buckled dimers (p(2×2))", "note": "1s of C in iPrOH, bonded to H, O and 2 C; its own record has a doubt. Its energy was slow to settle, probably as electrons drifted into a level that the hole pulls down, so every functional's value may include some or all of that transfer.", "HSE06": 291.76, "PBEsol": 291.63}]}, {"quantity": "shift from free iPrOH's C bonded to H, O and 2 C, in eV", "methods_and_checks": ["Plane-wave PAW DFT in VASP 6.6.1, as the difference of total energies with and without a core hole, corrected on a surface for the hole's periodic images. Each functional takes the same structure, which r²SCAN+rVV10 in our DFT code relaxed, mostly from a learned potential's proposal. Each element's binding energies are tied to one measured line, so the functionals' agreement on their size shows little, and it's their changes between members that test them. The runs have a frozen core, and on our test molecules r²SCAN's 2p shifts of Al, Si, P and S were on average 6 to 7% larger than all-electron PySCF's, by up to 0.6 eV, and some metals' were off by as large a share or more. A small shift whose initial- and final-state parts nearly cancel can be off by a larger one. A member with unlike atoms of an element gives the sort that its note names. Unless the quantity names an element, that atom can be of another element from one member to the next, as the one that binds comes first. Outside metals each face has its own zero, its vacuum level, so a change of binding energy between faces includes that of their potentials, and spectra wouldn't show it as it stands. Members can differ in their site and coverage, and their own records have the known errors."], "members": [{"member": "bare Si(100), with buckled dimers (p(2×2))", "note": "1s of C in iPrOH, bonded to H, O and 2 C; counted from free iPrOH's C bonded to H, O and 2 C; its own record has a doubt. Its energy was slow to settle, probably as electrons drifted into a level that the hole pulls down, so every functional's value may include some or all of that transfer.", "HSE06": 0.22, "PBEsol": -0.02}, {"member": "bare Si₀.₅Ge₀.₅(100), with buckled dimers (p(2×2))", "note": "1s of C in iPrOH, bonded to H, 2 C and O; counted from free iPrOH's C bonded to H, O and 2 C; its own record has a doubt. Its energy was slow to settle, probably as electrons drifted into a level that the hole pulls down, so every functional's value may include some or all of that transfer.", "HSE06": -0.06, "PBEsol": -0.29}, {"member": "bare Ge(100), with buckled dimers (p(2×2))", "note": "1s of C in iPrOH, bonded to H, O and 2 C; counted from free iPrOH's C bonded to H, O and 2 C; its own record has a doubt. Its energy was slow to settle, probably as electrons drifted into a level that the hole pulls down, so every functional's value may include some or all of that transfer.", "HSE06": -0.54, "PBEsol": -0.68}]}, {"quantity": "shift from free iPrOH's C bonded to 3 H and C, in eV", "methods_and_checks": ["Plane-wave PAW DFT in VASP 6.6.1, as the difference of total energies with and without a core hole, corrected on a surface for the hole's periodic images. Each functional takes the same structure, which r²SCAN+rVV10 in our DFT code relaxed, mostly from a learned potential's proposal. Each element's binding energies are tied to one measured line, so the functionals' agreement on their size shows little, and it's their changes between members that test them. The runs have a frozen core, and on our test molecules r²SCAN's 2p shifts of Al, Si, P and S were on average 6 to 7% larger than all-electron PySCF's, by up to 0.6 eV, and some metals' were off by as large a share or more. A small shift whose initial- and final-state parts nearly cancel can be off by a larger one. A member with unlike atoms of an element gives the sort that its note names. Unless the quantity names an element, that atom can be of another element from one member to the next, as the one that binds comes first. Outside metals each face has its own zero, its vacuum level, so a change of binding energy between faces includes that of their potentials, and spectra wouldn't show it as it stands. Members can differ in their site and coverage, and their own records have the known errors."], "members": [{"member": "bare Si(100), with buckled dimers (p(2×2))", "note": "1s of C in iPrOH, bonded to 3 H and C; counted from free iPrOH's C bonded to 3 H and C (the mean of 2 such atoms, at 290.64 eV in r²SCAN, which lie from 290.56 to 290.73)", "r²SCAN": -0.11, "HSE06": -0.12, "PBEsol": -0.23}, {"member": "bare Si₀.₅Ge₀.₅(100), with buckled dimers (p(2×2))", "note": "1s of C in iPrOH, bonded to 3 H and C; counted from free iPrOH's C bonded to 3 H and C (the mean of 2 such atoms, at 290.64 eV in r²SCAN, which lie from 290.56 to 290.73)", "r²SCAN": -0.47, "HSE06": -0.51, "PBEsol": -0.61}, {"member": "bare Ge(100), with buckled dimers (p(2×2))", "note": "1s of C in iPrOH, bonded to 3 H and C; counted from free iPrOH's C bonded to 3 H and C. Of its like atoms that share a line, only the one with the hole gives the shift. They differ in the gas, so a step to another member can include a change of atom.", "r²SCAN": -0.74, "HSE06": -0.77, "PBEsol": -0.85}], "agreement": {"all methods": {"on_each_member's_sign": {"agree": 3, "disagree": 0}, "on_each_pair's_order": {"agree": 3, "disagree": 0}}, "HSE06 against r²SCAN": {"on_each_member's_sign": {"agree": 3, "disagree": 0}, "on_each_pair's_order": {"agree": 3, "disagree": 0}, "mean_difference": -0.0267, "mean_absolute_difference_as_percent_of_the_mean_size": 6.1, "mean_absolute_difference_in_changes_between_members_as_percent_of_their_mean_size": 4.8}, "PBEsol against r²SCAN": {"on_each_member's_sign": {"agree": 3, "disagree": 0}, "on_each_pair's_order": {"agree": 3, "disagree": 0}, "mean_difference": -0.123, "mean_absolute_difference_as_percent_of_the_mean_size": 28.0, "mean_absolute_difference_in_changes_between_members_as_percent_of_their_mean_size": 4.8}}}, {"quantity": "shift from the substrate's own line, of a surface atom that the species has changed, in eV", "methods_and_checks": ["Plane-wave PAW DFT in VASP 6.6.1, as the difference of total energies with and without a core hole, corrected on a surface for the hole's periodic images. Each functional takes the same structure, which r²SCAN+rVV10 in our DFT code relaxed, mostly from a learned potential's proposal. Each element's binding energies are tied to one measured line, so the functionals' agreement on their size shows little, and it's their changes between members that test them. The runs have a frozen core, and on our test molecules r²SCAN's 2p shifts of Al, Si, P and S were on average 6 to 7% larger than all-electron PySCF's, by up to 0.6 eV, and some metals' were off by as large a share or more. A small shift whose initial- and final-state parts nearly cancel can be off by a larger one. A member with unlike atoms of an element gives the sort that its note names. Unless the quantity names an element, that atom can be of another element from one member to the next, as the one that binds comes first. Outside metals each face has its own zero, its vacuum level, so a change of binding energy between faces includes that of their potentials, and spectra wouldn't show it as it stands. Members can differ in their site and coverage, and their own records have the known errors."], "members": [{"member": "bare Si(100), with buckled dimers (p(2×2))", "note": "2p3/2 of surface Si bonded to 3 Si, and to O of the species", "r²SCAN": 1.0, "HSE06": 1.02, "PBEsol": 0.92}, {"member": "bare Si₀.₅Ge₀.₅(100), with buckled dimers (p(2×2))", "note": "2p3/2 of surface Si bonded to 2 Si and Ge, and to O of the species", "r²SCAN": 0.85, "HSE06": 0.89, "PBEsol": 0.78}, {"member": "bare Ge(100), with buckled dimers (p(2×2))", "note": "3d5/2 of surface Ge bonded to 3 Ge, and to O of the species", "r²SCAN": 0.47, "HSE06": 0.53, "PBEsol": 0.42}], "agreement": {"all methods": {"on_each_member's_sign": {"agree": 3, "disagree": 0}, "on_each_pair's_order": {"agree": 3, "disagree": 0}}, "HSE06 against r²SCAN": {"on_each_member's_sign": {"agree": 3, "disagree": 0}, "on_each_pair's_order": {"agree": 3, "disagree": 0}, "mean_difference": 0.04, "mean_absolute_difference_as_percent_of_the_mean_size": 5.2, "mean_absolute_difference_in_changes_between_members_as_percent_of_their_mean_size": 7.5}, "PBEsol against r²SCAN": {"on_each_member's_sign": {"agree": 3, "disagree": 0}, "on_each_pair's_order": {"agree": 3, "disagree": 0}, "mean_difference": -0.0667, "mean_absolute_difference_as_percent_of_the_mean_size": 8.6, "mean_absolute_difference_in_changes_between_members_as_percent_of_their_mean_size": 5.7}}}]}